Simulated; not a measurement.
{"formula": "FeTiO3", "space_group": "R-3", "property": "how the gap and the moments change with volume and pressure", "method": {"name": "a calculation under pressure, starting from the crystal as relaxed in r²SCAN", "program": "our DFT code", "run_in": "r²SCAN", "as_run": ["Our DFT code calculated the response to pressure, in r²SCAN."], "in_general": "The crystal is held at 2% less and more volume, or 1% if its gap is narrow, with its shape and atoms relaxed, in the ground state's own method and magnetic order. The gap is that method's own, and not a hybrid's. No slope counts where the two sides differ widely, as when another band edge or spin state takes over. Our DFT code or VASP gives each cell's forces, stress, moments and levels. Our DFT code relaxes the atoms, and our own scripts do so for VASP, whose stress they correct for its cutoff. They also choose the cells and take differences.", "caveats": ["The ground state's runs didn't search the filling of the open d or f shell, so a state of lower energy, perhaps with a gap, may have been missed."]}, "values": {"gap's_slope_with_the_logarithm_of_the_volume_in_eV": 0.45, "gap's_slope_with_pressure_in_meV_per_GPa": -2.3, "least_direct_gap's_slope_with_the_logarithm_of_the_volume_in_eV": 0.01, "growth_of_the_moments_for_1%_more_volume_in_%": -0.1, "bulk_modulus_under_hydrostatic_pressure_in_GPa": 201}, "structure": {"cell": {"a": 5.084, "c": 13.755}, "sites": [["Fe", "6c", 0, 0, 0.1491], ["Ti", "6c", 0, 0, 0.3503], ["O", "18f", 0.0136, 0.363, 0.9198]], "relaxed_in": "r²SCAN", "starting_structure": "a measured one from the Crystallography Open Database"}, "notes_on_the_results": {"notes": ["Our DFT code calculated the response to pressure, in r²SCAN.", "Under pressure: with 1% less and more volume (steps of 0.01 in ln V), and the shape and atoms relaxed, in the same magnetic order, the pressure changes by +2.06 and −1.97 GPa, which is a bulk modulus of 201 GPa. Each 1% of volume changes a by 0.27% and c by 0.45%.", "The r²SCAN gap changes by −4 meV when squeezed and by +5 meV when stretched, so dE/d ln V is 0.45 eV and dE/dP is −2.3 meV per GPa.", "The least direct gap changes by 0 meV when squeezed and by 0 meV when stretched, so its dE/d ln V is 0.01 eV and its dE/dP is 0.0 meV per GPa.", "The integral of the spin density's size, which is 0.84 μB per atom, changes by +0.09% when squeezed and by −0.10% when stretched, so d ln m/d ln V is −0.10. The net moment doesn't change."]}, "run_times": {"this_calculation": ["Our DFT code, r²SCAN relaxation in a fixed cell, 5 runs (10 atoms, 10×10×10 k-mesh, spin-polarised): from 26 s (1 step) to 1.9 min (6 steps) on 16 vCPUs, summing to 5.1 min.", "Our DFT code, r²SCAN single point with band energies, 3 runs (10 atoms, 10×10×10 k-mesh, bands at 393 k-points, spin-polarised): 27 to 36 s each on 16 vCPUs (AMD EPYC), summing to 93 s.", "Together these used 1.8 vCPU-hours."]}}